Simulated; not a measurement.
{"formula": "SrLa5Te6", "space_group": "C2/m", "property": "electric field gradients and quadrupole couplings", "method": {"name": "r²SCAN+rVV10", "program": "dft", "known_error": "In our tests on 74 crystals, 83 quadrupole couplings of various elements lay typically 10% from the measured ones, and within 25% four times in five, though small ones can be far off."}, "notes": ["The gradients are for atoms at rest. Vzz is the tensor's principal value of largest size. A coupling is the size of eQVzz/h, for the isotope's tabulated quadrupole moment Q (Stone, IAEA, INDC(NDS)-0833, 2021). A site's number counts its element's sites in the structure's order.", "Spin–orbit coupling is left out, which can move the gradients at and beside Te. In our tests it moved some heavy elements' by next to nothing, and Bi's in Bi₂Se₃ by over half."], "caution": "Some of these results are doubtful; see the notes after them.", "structure": {"cell": {"a": 7.948, "b": 13.724, "c": 7.951, "beta": 109.33}, "sites": [["Sr", "2a", 0, 0, 0], ["La", "2d", 0, 0.5, 0.5], ["La", "4g", 0, 0.3336, 0], ["La", "4h", 0, 0.1649, 0.5], ["Te", "4i", 0.2507, 0, 0.7513], ["Te", "8j", 0.2494, 0.3332, 0.7488]], "relaxed_in": "r²SCAN+rVV10", "starting_structure": "a calculated one from the Alexandria database"}, "values": {"sites": {"Sr": {"Vzz_1e21_V_per_m2": -0.21, "asymmetry": 0.61, "isotope": "87Sr", "quadrupole_coupling_size_MHz": 1.55, "highest_NQR_line_MHz": 0.251}, "La1": {"Vzz_1e21_V_per_m2": -0.87, "asymmetry": 0.4, "Vzz_axis": "towards a neighbouring Te", "isotope": "139La", "quadrupole_coupling_size_MHz": 4.34, "highest_NQR_line_MHz": 0.915}, "La2": {"Vzz_1e21_V_per_m2": 0.21, "asymmetry": 0.41, "Vzz_axis": "towards a neighbouring Te", "isotope": "139La", "quadrupole_coupling_size_MHz": 1.03, "highest_NQR_line_MHz": 0.217}, "La3": {"Vzz_1e21_V_per_m2": 0.49, "asymmetry": 0.05, "Vzz_axis": "towards a neighbouring Te", "isotope": "139La", "quadrupole_coupling_size_MHz": 2.43, "highest_NQR_line_MHz": 0.521}, "Te1": {"Vzz_1e21_V_per_m2": -0.53, "asymmetry": 0.6}, "Te2": {"Vzz_1e21_V_per_m2": -0.81, "asymmetry": 0.17}}}, "ground_state": {"method": "r²SCAN+rVV10", "program": "dft", "energy_above_hull_meV_per_atom": 19, "magnetic_order": "none"}, "notes_on_the_results": {"notes": ["At La2, a coarser mesh of k-points changes the gradient by 12%.", "At La3, a coarser mesh of k-points changes the gradient by 7%.", "At Sr, Te1 and Te2, a coarser mesh of k-points may change the gradient by up to a quarter, or by 0.04 × 10²¹ V/m² where it is small."]}, "run_times": {"this_property": ["r²SCAN+rVV10 single point with electric field gradients, 2 runs (12 atoms): 22 s (240 k-points) and 36 s (8×8×8 k-mesh) on 16 vCPUs (AMD EPYC)."]}}